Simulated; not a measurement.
{"formula": "Ag2InGaTe2Se2", "space_group": "C2", "property": "electric field gradients and quadrupole couplings", "method": {"name": "r²SCAN+rVV10", "program": "dft", "known_error": "In our tests on 74 crystals, 83 quadrupole couplings of various elements lay typically 10% from the measured ones, and within 25% four times in five, though small ones can be far off."}, "notes": ["The gradients are for atoms at rest. Vzz is the tensor's principal value of largest size. A coupling is the size of eQVzz/h, for the isotope's tabulated quadrupole moment Q (Stone, IAEA, INDC(NDS)-0833, 2021). A site's number counts its element's sites in the structure's order.", "Spin–orbit coupling is left out, which can move the gradients at and beside In and Te. In our tests it moved some heavy elements' by next to nothing, and Bi's in Bi₂Se₃ by over half.", "The remaining notes are on the crystal's structure and ground state.", "r²SCAN+rVV10 puts Cu's and Ag's filled d levels too high, so such a compound's gap is typically 0.6 to 1.1 eV too narrow, and can close.", "With spin–orbit coupling a gap in r²SCAN+rVV10 is usually too narrow, so it needn't be nearer the real one than the gap without."], "caution": "Some of these results are doubtful; see the notes after them.", "structure": {"cell": {"a": 8.83, "b": 11.851, "c": 6.151, "beta": 134.28}, "sites": [["Ag", "2a", 0, 0, 0], ["Ag", "2b", 0, 0.7795, 0.5], ["In", "2a", 0, 0.5123, 0], ["Ga", "2b", 0, 0.2735, 0.5], ["Te", "4c", 0.2356, 0.1477, 0.4864], ["Se", "4c", 0.225, 0.3864, 0.9617]], "relaxed_in": "r²SCAN+rVV10", "starting_structure": "a calculated one from the Materials Project"}, "values": {"sites": {"Ag1": {"Vzz_1e21_V_per_m2": -2.31, "asymmetry": 0.07}, "Ag2": {"Vzz_1e21_V_per_m2": 4.34, "asymmetry": 0.32}, "In": {"Vzz_1e21_V_per_m2": 1.64, "asymmetry": 0.52, "isotope": "115In", "quadrupole_coupling_size_MHz": 30.5, "highest_NQR_line_MHz": 4.98}, "Ga": {"Vzz_1e21_V_per_m2": -0.37, "asymmetry": 0.79, "Vzz_axis": "at 70° to its shortest bond (to Se)", "isotope": "69Ga", "quadrupole_coupling_size_MHz": 1.53, "highest_NQR_line_MHz": 0.839}, "Te": {"Vzz_1e21_V_per_m2": -25.3, "asymmetry": 0.9}, "Se": {"Vzz_1e21_V_per_m2": -18.8, "asymmetry": 0.62}}}, "ground_state": {"method": "r²SCAN+rVV10", "program": "dft", "energy_above_hull_meV_per_atom": 24, "magnetic_order": "none"}, "notes_on_the_results": {"notes": ["By Löwdin's projections, Ga's p orbital along the axis of Vzz holds 0.62 electrons, and the two across it 0.59 each on average. These counts move charge from anions to cations, so they compare only between sites with like neighbours, and to about 0.03 electron. In our tests an imbalance of under 0.2 electron followed the gradient poorly.", "Where the asymmetry is near 1, Vzz's sign and axis say little."]}, "run_times": {"this_property": ["r²SCAN+rVV10 single point with electric field gradients (8 atoms, 180 k-points): 41 s on 4 vCPUs (AMD EPYC).", "r²SCAN+rVV10 single point (8 atoms, 180 k-points): 58 s on 4 vCPUs (AMD EPYC).", "Together these used 6.6 vCPU-minutes."]}}